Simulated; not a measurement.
{"formula": "CrFeRh", "space_group": "I4mm", "property": "magnetic moments under pressure", "method": {"name": "r²SCAN, from cells of slightly less and more volume with the shape and atoms relaxed, at 0 K", "program": "dft", "known_error": "In our tests of r²SCAN on three strongly magnetic metals, the net moment's fall with pressure was within 12% of the measured one in two of them, but three times too small in YFe₂, and in 29 crystals whose d ln m/d ln V was 1 or more, another meta-GGA found no magnetic order in half, and typically differed by a factor of two in the rest."}, "notes": ["r²SCAN can give V, Cr or Mn moments that are too large, or that the real metal lacks, and may then make it far too soft. In one test, on ten metals in which a third or more of the atoms were of those elements and had at least 1 μB, three bulk moduli were 24 to 43% below the measured ones, and the rest within 18%.", "The remaining notes are on the crystal's structure and ground state.", "r²SCAN puts the magnetic metals Cr, Fe and Co too low in energy beside many of their compounds, so one that has been made can seem unstable, most of all where that element is among its competing phases.", "r²SCAN can give a metal moments that are too large, or that the real one lacks, and can choose the wrong order.", "r²SCAN's large moments on Cr made several metals' volumes over 5% too large in our tests."], "caution": "The crystal's structure or ground state is in some doubt; see the notes after the results.", "structure": {"cell": {"a": 3.055, "c": 8.607}, "sites": [["Cr", "2a", 0, 0, 0], ["Fe", "2a", 0, 0, 0.3495], ["Rh", "2a", 0, 0, 0.6822]], "relaxed_in": "r²SCAN", "starting_structure": "a calculated one from the Alexandria database"}, "values": {"log_moment_slope_with_log_volume": 0.86, "hydrostatic_bulk_modulus_GPa": 160}, "ground_state": {"method": "r²SCAN", "program": "dft", "energy_above_hull_meV_per_atom": 135, "magnetic_order": "antiferromagnetic"}, "notes_on_the_results": {"notes": ["With 2% less and more volume (steps of 0.02 in ln V), and the shape and atoms relaxed, in the same magnetic order, the pressure changes by +3.36 and −3.05 GPa, which is a bulk modulus of 160 GPa. Each 1% of volume changes a by 0.34% and c by 0.33%.", "The integral of the spin density's size, which is 2.40 μB per atom, changes by −1.75% when squeezed and by +1.69% when stretched, so d ln m/d ln V is 0.86.", "The remaining notes are on the crystal's structure and ground state.", "The crystal's relaxation moved far from the starting structure.", "The crystal's relaxation began in space group Imm2 with 3 atoms in the primitive cell, and ended within 0.03 Å of the higher symmetry of space group I4mm.", "The ground state leaves out spin–orbit coupling, which is strong on Rh, and can change or remove the moments, and with them the order and any gap."]}, "run_times": {"this_property": ["r²SCAN relaxation in a fixed cell, 8 runs (6 atoms, 1,056 k-points, spin-polarised): from 15 s to 30 s (both of those: 1 step) on 16 vCPUs (Intel Xeon), summing to 3.1 min."]}}